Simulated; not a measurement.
{"formula": "Ga2ZrBr6", "space_group": "P2_1/c", "property": "effective masses", "method": {"name": "r²SCAN+rVV10 without spin–orbit coupling or phonons, as the bare bands' conductivity masses, averaged over each edge's carriers at 300 K", "program": "The DFT code and BoltzTraP2 26.3.1", "known_error": "In our tests against HSE06 with spin–orbit coupling, r²SCAN's mean masses were 8% off for the electrons of 12 semiconductors and 13% off for the holes of nine, which were mostly too light."}, "notes": ["A carrier's mass is the harmonic mean over directions.", "The distance to the next band is the least at one k-point, among the states within 0.1 eV of the edge.", "Coordinates of k are in the reciprocal axes of the conventional cell.", "The remaining notes are on the crystal's structure and ground state.", "The gap of a halide in r²SCAN+rVV10 is typically 25 to 35% too narrow, by our tests."], "caution": "The crystal's structure or ground state is in some doubt; see the notes after the results.", "structure": {"cell": {"a": 7.037, "b": 7.612, "c": 12.06, "beta": 122.66}, "sites": [["Ga", "4e", 0.3115, 0.1081, 0.7814], ["Zr", "2a", 0, 0, 0], ["Br", "4e", 0.1284, 0.0247, 0.2487], ["Br", "4e", 0.23, 0.7067, 0.055], ["Br", "4e", 0.3566, 0.1839, 0.0488]], "relaxed_in": "r²SCAN+rVV10", "starting_structure": "a calculated one from the Alexandria database"}, "values": {"electron_mass_mₑ": 2.2, "electron_masses_by_direction_mₑ": {"along c": 1.6, "along b": 1.6, "normal to the bc plane": 7.7}, "electron_density_of_states_mass_mₑ": 2.4, "effective_density_of_conduction_states_at_300_K_per_cm3": 9.4e+19, "conduction_bottom_at": "Γ", "distance_to_the_next_conduction_band_eV": 0.04, "hole_mass_mₑ": 1.8, "hole_masses_by_direction_mₑ": {"at 16° from a": 0.97, "along b": 3.2, "at 16° from the normal to the ab plane": 3.2}, "hole_density_of_states_mass_mₑ": 2.5, "effective_density_of_valence_states_at_300_K_per_cm3": 1e+20, "valence_top_at": "zone-boundary point k = (0.5, 0, 0)", "distance_to_the_next_valence_band_eV": 0.0}, "ground_state": {"method": "r²SCAN+rVV10", "program": "dft", "energy_above_hull_meV_per_atom": 27, "magnetic_order": "none"}, "notes_on_the_results": {"notes": ["The remaining notes are on the crystal's structure and ground state.", "Learned potentials relaxed some other structures of this formula and put them higher, and DFT didn't calculate them, so one may still be lower."]}, "run_times": {"this_property": ["r²SCAN+rVV10 single point with band energies, 6 runs (18 atoms, 24 k-points): from 7 s (bands at 33 k-points) to 71 s (bands at 259 k-points) on 16 vCPUs, summing to 3.7 min.", "BoltzTraP2, band interpolation and Boltzmann transport (18 atoms, 10 bands, 497 irreducible k-points): 13 s on 4 vCPUs (AMD EPYC).", "Together these used 60 vCPU-minutes."]}}